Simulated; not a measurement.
{"formula": "CaNiCuAs2", "space_group": "I-4m2", "property": "relaxed structure and formation energy", "method": {"name": "r²SCAN", "program": "dft", "known_error": "On compounds other than oxides and halides in our tests, it missed measured formation enthalpies by 0.06 eV per atom and volumes by 1.6% on average. Its competing phases and elements may have used any of our builds. Put on one zero, their energies agreed within 0.13 meV per atom in nine of ten, but about one magnetic run in fifty ended in another state."}, "notes": ["A learned potential took the relaxation's first steps, and DFT finished it. No distortion of lower symmetry was looked for, except any that an order of spins or orbitals brings, so the crystal may be unstable against one.", "The hull is built from a list of measured and predicted phases of these elements, in the same method. Most of those were relaxed by a learned potential and then loosely by DFT, which in a few left the potential's cell as it was.", "In our tests the cohesive energies of 22 transition metals missed by 0.4 eV per atom on average, and a compound carries its elements' errors in proportion.", "The states at the Fermi level are averaged over about 0.1 eV.", "Our list of phases has no other structure of this formula, so none was compared."], "values": {"formation_energy_eV_per_atom": -0.635, "energy_above_hull_meV_per_atom": 52, "cohesive_energy_eV_per_atom": 3.91, "band_gap_eV": 0.0, "states_at_fermi_level_per_eV_per_atom": 0.29, "unenhanced_sommerfeld_coefficient_mJ_per_K2_per_mol_of_atoms": 0.69, "density_g_per_cm3": 6.14, "volume_Å3_per_atom": 16.88, "magnetic_order": "none", "dimensions_of_bonding": 3, "is_polar": false, "nearest_neighbours_Å": {"Cu–As": 2.39, "Ni–As": 2.39, "Ca–As": 3.15}, "neighbours": {"Ca": "8 As at 3.15 Å [2 more As at 3.81 Å]", "Ni": "4 As at 2.39 Å and 4 Cu at 2.88 Å [NiAs₄ tetrahedron, angles 106 to 116°]", "Cu": "4 As at 2.39 Å and 4 Ni at 2.88 Å [CuAs₄ tetrahedron, angles 106 to 116°]", "As": "2 Ni at 2.39 Å, 2 Cu at 2.39 Å, 1 As at 2.58 Å and 4 Ca at 3.15 Å"}, "shortest_distances_of_other_pairs_Å": {"Ca–Ni": 3.26, "Ca–Cu": 3.26}, "lowest_mixture_of_other_formulas": [{"formula": "CaCuAs", "space_group": "P6_3/mmc", "share_of_atoms": 0.6, "formation_energy_eV_per_atom": -0.946, "structure_is_from": "the Materials Project"}, {"formula": "Ni11As8", "space_group": "P4_12_12", "share_of_atoms": 0.271, "formation_energy_eV_per_atom": -0.309, "structure_is_from": "the Materials Project"}, {"formula": "NiAs2", "space_group": "Pnnm", "share_of_atoms": 0.129, "formation_energy_eV_per_atom": -0.28, "structure_is_from": "the Materials Project"}], "energy_above_that_mixture_meV_per_atom": 52}, "structure": {"cell": {"a": 4.07, "c": 10.189}, "sites": [["Ca", "2a", 0, 0, 0], ["Ni", "2c", 0, 0.5, 0.25], ["Cu", "2d", 0, 0.5, 0.75], ["As", "4e", 0, 0, 0.3736]], "relaxed_in": "r²SCAN", "before_relaxation": {"source": "a calculated one from the Alexandria database", "space_group": "I-4m2", "cell": {"a": 4.11, "c": 10.315}, "sites": [["Ca", "2a", 0, 0, 0], ["Ni", "2c", 0, 0.5, 0.25], ["Cu", "2d", 0, 0.5, 0.75], ["As", "4e", 0, 0, 0.3731]]}}, "notes_on_the_results": {"notes": ["Through its 8 As, Ca shares faces with 4 Ca, edges with 4 Ca, 4 Ni and 4 Cu, and corners with 8 Ni and 8 Cu. Through its 4 As, Ni shares edges with 4 Ca and 4 Cu, and corners with 8 Ca and 4 Ni (Ni–As–Ni 116°). Through its 4 As, Cu shares edges with 4 Ca and 4 Ni, and corners with 8 Ca and 4 Cu (Cu–As–Cu 116°).", "The formation energy is relative to fcc Ca, ferromagnetic fcc Ni, fcc Cu and black As (not its usual form).", "No lower state came from starting with parallel or opposed spins."]}, "run_times": {"relaxation_and_ground_state": ["The learned potential PET-OMat, first guess at the structure, which DFT may not use (5 atoms): 9 s on 4 vCPUs (AMD EPYC).", "r²SCAN single point, 10 runs: from 6 s (5 atoms, 576 k-points, light settings) to 28 s (10 atoms, 200 k-points, spin-polarised, light settings) on 4 vCPUs (AMD EPYC), summing to 1.9 min.", "r²SCAN single point (10 atoms, 288 k-points, spin-polarised, light settings): 15 s on 16 vCPUs (AMD EPYC).", "r²SCAN relaxation (5 atoms, 512 k-points, 5 steps): 15 s on 4 vCPUs (AMD EPYC).", "r²SCAN single point with band energies (5 atoms, 512 k-points, bands at 284 k-points): 17 s on 4 vCPUs (AMD EPYC).", "Together these used 14 vCPU-minutes."]}}